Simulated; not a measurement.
{"formula": "Ca8Zn3CoSi8O28", "space_group": "P-4", "property": "Bader charges", "method": {"name": "r²SCAN+U (U = 2.3 eV on Co), with Bader's analysis of the density", "program": "our DFT code", "known_error": "In our tests on over 100 crystals, our DFT code's and VASP's mean charges of an element differed by 0.01 e in the median, and by about 0.3 e at most, in perchlorates, where our DFT code's match a calculation with all the electrons."}, "notes": ["Sites are numbered by element in the order of the structure's list, and are given only where an element's atoms differ by 0.05 e or more.", "A Bader charge is not an oxidation state: in a salt it's usually smaller, and in an alloy it also counts how the atoms share the space.", "Our own script averages the atoms' charges, and gives any maximum of the density on a bond between two like atoms of a non-metal or metalloid to those atoms.", "The remaining notes are on the crystal's structure and ground state.", "In our tests on oxides, the gap in r²SCAN with a U missed measured ones by 0.5 eV on average, and was about as often too wide as too narrow.", "r²SCAN+U can choose the wrong magnetic order, or give one to a crystal that really has none."], "caution": "The crystal's structure or ground state is in some doubt; see the notes after the results.", "structure": {"cell": {"a": 11.052, "c": 4.994}, "sites": [["Ca", "4h", 0.0815, 0.2501, 0.4963], ["Ca", "4h", 0.2497, 0.5818, 0.5017], ["Zn", "1a", 0, 0, 0], ["Zn", "2g", 0, 0.5, -0.0006], ["Co", "1c", 0.5, 0.5, 0], ["Si", "4h", 0.1089, 0.7501, 0.0656], ["Si", "4h", 0.2494, 0.3908, 0.9316], ["O", "4h", 0.0519, 0.6336, 0.2196], ["O", "4h", 0.0506, 0.8659, 0.2197], ["O", "4h", 0.1085, 0.75, 0.7457], ["O", "4h", 0.1331, 0.4483, 0.7777], ["O", "4h", 0.2489, 0.2496, 0.8163], ["O", "4h", 0.2501, 0.3924, 0.2514], ["O", "4h", 0.3655, 0.4476, 0.7761]], "relaxed_in": "r²SCAN+U (U = 2.3 eV on Co)", "starting_structure": "a calculated one from the Materials Project"}, "values": {"mean_charges_e": {"Ca": 1.66, "Zn": 1.35, "Co": 1.38, "Si": 3.3, "O": -1.61}, "charges_of_unlike_sites_e": {"O1": -1.57, "O2": -1.57, "O3": -1.64, "O4": -1.57, "O5": -1.71, "O6": -1.64, "O7": -1.58}, "mean_basin_volumes_Å3": {"Ca": 12.4, "Zn": 10.0, "Co": 10.7, "Si": 2.9, "O": 16.0}}, "ground_state": {"method": "r²SCAN+U", "program": "our DFT code", "energy_above_hull_meV_per_atom": 9, "magnetic_order": "ferromagnetic", "kind_of_order_is_decided_in_this_method": false}, "notes_on_the_results": {"notes": ["The remaining notes are on the crystal's structure and ground state.", "The magnetic order is undecided, since the lowest states are too close to rank with confidence."]}, "run_times": {"this_property": ["Our DFT code, r²SCAN+U single point with Bader charges (48 atoms, 64 k-points, spin-polarised): 2.9 min on 16 vCPUs (Intel Xeon)."]}}